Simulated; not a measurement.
{"material": "amorphous B₆₅Al₃₅ oxide", "family": "silicate glasses and oxynitrides", "design": {"base": "B", "second": "Al", "second_percent": 35, "third": null, "third_percent": 0, "fourth": null, "fourth_percent": 0, "nitrogen": 0}, "nominal_atomic_percent": {"Al": 14.0, "B": 26.0, "O": 60.0}, "method": "The learned potential PET-MAD-S 1.6 cooled 6 melts of about 100 atoms (starting temperature 3100 to 3500 K) at 87 to 97 K/ps, with its pressure corrected to DFT's, to 45% of their starting temperature, and then to 300 K in a few ps. r²SCAN+rVV10 then relaxed each glass's atoms and volume at 0 K. Springs kept the hot anions from pairing. So fast a quench leaves more disorder than a real glass has, and the composition may really crystallise or unmix. VASP then calculated the cells in r²SCAN+rVV10 at one k-point, without spin. A cell counts as relaxed if no force is over 0.15 eV/Å. A learned potential proposes how the ions follow a strain or a field, and directions in which it slides are pinned. That can leave one cell's modulus a fifth too high. The moduli are Voigt's averages, an upper bound. Neighbours are counted within 1.32 times the cation's usual distance to its three nearest anions, and their means are over the cations. The mean bond length averages each kind of bond's median. The formation energy is from the elements' crystals and molecules, whose runs had their own cutoff and k-meshes, with no correction. The electrons' responses are plain r²SCAN's. The spectrum is of independent electrons on a finer mesh, with the empty bands raised by HSE06's shift. Tauc's line is fitted where α is 30,000 to 200,000 per cm, and no gap is given where it ends well below the cells' lowest transitions. The index is at 633 nm, from ε∞ in a finite field, with that spectrum's dispersion.", "check_against_measurements": {"summary": "Against measurements on dense films and bulk glasses of oxides and oxynitrides, this method's mean error, and its root-mean-square error in a change, were: density 1% low and 5% (45 cases); Young's modulus 18% low and 21% (29 cases); index 1% high and 3% (34 cases); dielectric constant κ 3% low and 37% (76 cases); Tauc gap 13% low and 23% (31 cases, and 1 with no value). Over amorphous materials of all sorts, they were 1% high and 2% for 50 bond lengths, and 1% high and 13% for 53 coordination numbers. No formation energy or thermal conductivity was compared.", "properties": {"density": {"bar": "met", "least_change_taken_as_resolved": "12%"}, "Young's modulus": {"bar": "missed, with an error in a change of 21% (23% among films), against a bar of 11% and 64% for predicting no change", "least_change_taken_as_resolved": "26%"}, "refractive index": {"bar": "missed, with an error in a change of 4.1% among films, against a bar of 3.5% and 19% for predicting no change", "least_change_taken_as_resolved": "7%"}, "dielectric constant κ": {"bar": "missed, with an error in a change of 37% (45% among films), against a bar of 15% and 90% for predicting no change", "least_change_taken_as_resolved": "57%"}, "Tauc gap": {"bar": "missed, with an error in a change of 23%, against a bar of 9% and 39% for predicting no change", "least_change_taken_as_resolved": "26%"}, "mean bond length": {"bar": "missed, with an error in a change of 2.7% among films, against a bar of 2% and 22% for predicting no change", "least_change_taken_as_resolved": "4%"}, "mean coordination number": {"bar": "missed, with an error in a change of 13% (15% among films), against a bar of 10% and 69% for predicting no change", "least_change_taken_as_resolved": "17%"}}}, "density_g_per_cm3": {"mean": 2.225, "standard_error": 0.036, "cells": 6}, "youngs_modulus_gpa": {"mean": 56.582, "standard_error": 4.616, "cells": 6}, "refractive_index": {"mean": 1.518, "standard_error": 0.007, "cells": 4}, "static_dielectric_constant": {"mean": 4.61, "standard_error": 0.136, "cells": 4}, "tauc_gap_ev": {"mean": 6.995, "standard_error": 0.131, "cells": 4}, "mean_coordination": {"mean": 3.529, "standard_error": 0.018, "cells": 6}, "mean_bond_length_angstrom": {"mean": 1.56, "standard_error": 0.004, "cells": 6}, "formation_energy_ev_per_atom": {"mean": -2.728, "standard_error": 0.007, "cells": 6}, "reuss_lower_bound_on_youngs_modulus_gpa": 47.7, "neighbours": {"Al": {"O": {"number": 4.429, "median_distance_angstrom": 1.803}}, "B": {"O": {"number": 3.045, "median_distance_angstrom": 1.37}}, "O": {"Al": {"number": 1.033, "median_distance_angstrom": 1.803}, "B": {"number": 1.319, "median_distance_angstrom": 1.37}}}, "spectrum": {"note": "Near and below the gap it includes the defect states that so fast a quench leaves.", "photon_energy_ev": [6.0, 6.5, 7.0, 7.5, 8.0, 8.5, 9.0, 9.5, 10.0], "epsilon_2": [0.002, 0.007, 0.038, 0.105, 0.242, 0.472, 0.889, 1.475, 1.841]}, "notes_on_the_results": {"remarks": ["HSE06's highest filled and lowest empty levels at Γ, which may be a defect's, lie 6.04, 6.24, 6.05, 6.44 eV apart in the cells. It puts the six levels on each side of the gap 1.14 eV further apart, on average, than r²SCAN does.", "Tauc's line is fitted to the cells' mean r²SCAN spectrum of independent electrons, raised by that much, where α is 30,000 to 200,000 cm⁻¹. α first reaches 10,000 cm⁻¹ at 7.10 eV and 100,000 cm⁻¹ at 8.45 eV.", "The cells' own indices are 1.513, 1.501, 1.535, 1.523, and those cells' mean density is 2.191 g/cm³."]}, "run_times": ["melt and quench on the learned potential PET-MAD-S 1.6 (with VASP's single points, to correct its pressure), 6 runs (100 atoms): 6,626 to 6,949 s each on 4 vCPUs (AMD EPYC).", "r²SCAN+rVV10 relaxation in VASP, 6 runs (100 atoms): 188 to 558 s each on 16 vCPUs (AMD EPYC, Intel Xeon).", "r²SCAN response to a field in VASP, 4 runs (100 atoms): 695 to 1,172 s each on 16 vCPUs (AMD EPYC, Intel Xeon).", "r²SCAN response to a field in VASP (again, by damped steps, as the Born charges had missed their sum rule) (100 atoms): 1,668 s on 16 vCPUs (AMD EPYC).", "r²SCAN+rVV10 force constants in VASP, 4 runs (100 atoms): 382 to 650 s each on 16 vCPUs (AMD EPYC, Intel Xeon).", "r²SCAN+rVV10 elastic constants in VASP, 6 runs (100 atoms): 567 to 838 s each on 16 vCPUs (AMD EPYC, Intel Xeon).", "HSE06 levels in VASP, 4 runs (100 atoms): 76 to 130 s each on 16 vCPUs (AMD EPYC, Intel Xeon).", "r²SCAN optical spectrum in VASP, 4 runs (100 atoms): 345 to 564 s each on 16 vCPUs (AMD EPYC, Intel Xeon)."]}